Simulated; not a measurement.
{"formula": "C6H26As2Mn3N8S6", "space_group": "P-1", "property": "refractive index and optical absorption", "method": {"name": "r²SCAN+rVV10 by independent particles, moved to HSE06's gap, without excitons, local fields, phonons or spin–orbit coupling", "program": "dft", "known_error": "We have no test on magnets, and in our tests on 54 other crystals with direct gaps over 1.2 eV, it missed the refractive index measured below the gap by 3% on average."}, "notes": ["In a magnet one shift for all transitions is crude, and those within an ion's own shell, which colour many such crystals, are missing.", "The onsets share the error of HSE06's gap. In our tests on eight chalcogenides of divalent manganese, HSE06 missed the measured gap by 0.3 eV on average, and was about 1 eV too narrow in the one oxide.", "Coordinates of k are in the reciprocal axes of the conventional cell.", "The remaining notes are on the crystal's structure and ground state.", "Without a U, the gap in r²SCAN+rVV10 of a compound with moments on an open d shell can be several times too narrow.", "r²SCAN+rVV10 can choose the wrong magnetic order, or give one to a crystal that really has none."], "caution": "The crystal's structure or ground state is in some doubt; see the notes after the results.", "values": {"refractive_index_at_long_wavelengths": 1.96, "electronic_permittivity": 3.84, "refractive_index_at_589_nm": 2.02, "refractive_index_at_589_nm_by_polarisation": {"at 18° from a": 1.94, "at 54° from b": 2.04, "at 40° from b": 2.09}, "birefringence_at_long_wavelengths": 0.128, "birefringence_at_589_nm": 0.15, "abbe_number": 20, "onset_of_direct_absorption_at_1_per_μm_eV": 3.33, "onset_above_band_gap_eV": 0.38, "onset_of_direct_absorption_at_10_per_μm_eV": 4.08, "direct_absorption_at_589_nm_per_μm": 0, "efficiency_of_an_ideal_solar_cell_0.5_μm_thick_by_direct_absorption_percent": 1.9}, "structure": {"cell": {"a": 7.681, "b": 7.938, "c": 9.897, "alpha": 74.47, "beta": 70.98, "gamma": 74.62}, "sites": [["Mn", "1a", 0, 0, 0], ["Mn", "1c", 0, 0.5, 0], ["Mn", "1f", 0.5, 0, 0.5], ["C", "2i", 0.0941, 0.97, 0.5179], ["C", "2i", 0.1613, 0.2741, 0.4409], ["C", "2i", 0.3242, 0.3715, 0.3749], ["As", "2i", 0.3777, 0.2, 0.8599], ["N", "2i", 0.1436, 0.7492, 0.1206], ["N", "2i", 0.2236, 0.6155, 0.0326], ["N", "2i", 0.2304, 0.0846, 0.4318], ["N", "2i", 0.4686, 0.2941, 0.4538], ["H", "2i", 0.0418, 0.6997, 0.2073], ["H", "2i", 0.0739, 0.9645, 0.6337], ["H", "2i", 0.0519, 0.3384, 0.3846], ["H", "2i", 0.1028, 0.2817, 0.5564], ["H", "2i", 0.1588, 0.8353, 0.4978], ["H", "2i", 0.2429, 0.7774, 0.1547], ["H", "2i", 0.2631, 0.0777, 0.3242], ["H", "2i", 0.2936, 0.678, 0.9326], ["H", "2i", 0.2723, 0.5142, 0.3756], ["H", "2i", 0.3172, 0.5155, 0.0752], ["H", "2i", 0.3891, 0.3551, 0.2617], ["H", "2i", 0.4144, 0.6533, 0.6057], ["H", "2i", 0.4195, 0.3398, 0.5496], ["S", "2i", 0.1723, 0.1783, 0.0844], ["S", "2i", 0.2171, 0.4554, 0.7532], ["S", "2i", 0.3072, 0.9897, 0.7831]], "relaxed_in": "r²SCAN+rVV10", "starting_structure": "a measured one from the Crystallography Open Database"}, "ground_state": {"method": "r²SCAN+rVV10", "program": "dft", "energy_above_hull_meV_per_atom": 116, "magnetic_order": "ferrimagnetic", "kind_of_order_is_decided_in_this_method": false}, "notes_on_the_results": {"notes": ["Every transition is moved up by 1.27 eV, which makes the least direct gap 3.12 eV, as in HSE06. The band gap in HSE06 is 2.95 eV, and without a phonon or the flip of a spin nothing is absorbed between the two.", "The transition across r²SCAN+rVV10's least direct gap, at a point near k = (0, 0.03, 0.39), is weak: its Kane energy 2|p|²/m is 0.02 eV, as a mean over polarisations. The first transition at that point whose mean Kane energy is 1 eV or more lies 2.04 eV higher.", "Some polarisation reaches 1 per μm at 3.30 eV, and at 3.61 eV all of them do, a spread of 0.31 eV. The first polarisation lies at 52° from b and the last at 10° from c, 76° apart.", "Up to 10 eV, the mean ε₂, smoothed, has peaks of 2.9 at 5.5 eV and 5.2 at 8.2 eV.", "Sunlight (AM1.5G) offers 2.1 mA/cm² above the band gap of 2.95 eV, of which a film 500 nm thick on a mirror, with no reflection at its front, absorbs 0.8 by direct transitions. With only the radiative loss of a perfect absorber with that gap, a film's efficiency would be 1.9%.", "The remaining notes are on the crystal's structure and ground state.", "The magnetic order is undecided, since the lowest states are too close to rank with confidence.", "The gap depends on the order: in r²SCAN+rVV10 and on the same k-points, another state, with opposed spins and no net moment, has a gap that is 0.11 eV wider."]}, "run_times": {"this_property": ["HSE06 single point with band energies (51 atoms, 18 k-points, bands at 7 k-points, spin-polarised): 75 s on 32 vCPUs (AMD EPYC).", "r²SCAN+rVV10 single point with independent-particle optics, 2 runs (51 atoms, 96 k-points, spin-polarised): 2.4 min (1 k-point for the optics, 82 empty bands) and 29 min (143 empty bands) on 16 vCPUs (AMD EPYC).", "Together these used 9.1 vCPU-hours."]}}